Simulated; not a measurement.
{"formula": "Tm2ZnS4", "space_group": "Pnma", "property": "the gap in a hybrid made for molecules, with unscreened exchange at long range", "method": {"name": "a long-range corrected hybrid, starting from the crystal as relaxed in r²SCAN", "program": "dft", "settings": {"hybrid": "LC-wPBE"}, "run_in": "LC-ωPBE", "as_run": ["The DFT code calculated the crystal as relaxed in r²SCAN, with no atom moved, in LC-ωPBE, which has no exact exchange at short range and 100% at long range, on PBE."], "in_general": "CAM-B3LYP (Yanai et al., 2004) and LC-ωPBE (Vydrov and Scuseria, 2006) lack a crystal's screening. Spin–orbit coupling and zero-point motion are left out. Allowing for those, in our tests CAM-B3LYP's gaps were 1 to 3 eV too wide in semiconductors and main-group oxides, and LC-ωPBE's 4 to 5, reaching 5 and 7 with partly filled d shells. CAM-B3LYP was within about 1 eV in alkali halides and alkaline-earth fluorides. The DFT code gives the levels and the moments. Our own scripts find the band edges, taking levels between the k-mesh's points from a like hybrid of shorter range.", "caveats": ["The 4f electrons of Tm are held in the core, so these bands lack their levels, some of which may really lie inside a gap.", "Our PAW files hold the 4f electrons of Tm in the core, as those of a trivalent ion, so its 4f moments and levels are left out unless a method treats that shell by name."]}, "notes": ["The DFT code calculated the crystal as relaxed in r²SCAN, with no atom moved, in LC-ωPBE, which has no exact exchange at short range and 100% at long range, on PBE.", "The 4f electrons of Tm are held in the core, so these bands lack their levels, some of which may really lie inside a gap."], "values": {"band_gap_by_LC-ωPBE_in_eV": 8.28}, "structure": {"cell": {"a": 13.311, "b": 7.748, "c": 6.253}, "sites": [["Tm", "4a", 0, 0, 0], ["Tm", "4c", 0.2345, 0.25, 0.4962], ["Zn", "4c", 0.4084, 0.25, 0.912], ["S", "4c", 0.0707, 0.25, 0.7442], ["S", "4c", 0.4099, 0.25, 0.2761], ["S", "8d", 0.1681, 0.5121, 0.2436]], "relaxed_in": "r²SCAN", "starting_structure": "a measured one from the Crystallography Open Database"}, "notes_on_the_results": {"notes": ["Band gap (LC-ωPBE): 8.28 eV, direct, at Γ. r²SCAN's own gap is 2.78 eV, and direct."]}, "run_times": {"this_calculation": ["LC-ωPBE single point (28 atoms, 18 k-points): 2.4 min on 32 vCPUs (AMD EPYC).", "The DFT code, double-range-separated hybrid single point with band energies (28 atoms, 18 k-points, bands at 5 k-points): 4.7 min on 32 vCPUs (AMD EPYC).", "Together these used 3.8 vCPU-hours."]}}